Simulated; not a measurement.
{"property": "core-level binding energies and their shifts (XPS)", "surface": "bare wurtzite ZnO(10-10)", "species": "MoO2Cl2 (dichlorodioxomolybdenum), after a reaction on the surface. It is split into ClMoO2 (bonded to the surface's O and Zn) and Cl (bonded to the surface's Zn). Within the adsorbate 1 Mo–Cl bond opened. Within the slab 2 Zn–O bonds opened and 2 Zn–O bonds formed.", "structure_from": "r²SCAN+rVV10 in our DFT code relaxed it, after a search with a learned potential. That search was for the whole adsorbate and met this product on the way, so other products may lie lower, and the barrier to it wasn't calculated. In that functional it lies at -3.28 eV from the clean slab and the free adsorbate.", "series": ["Core levels of the products of the adsorption of compounds of Mo on bare wurtzite ZnO(10-10), changing the ligands", "Core levels of the products of the adsorption of MoO2Cl2 on the bare nonpolar faces of hexagonal semiconductors, changing the compound", "Core levels of the products of the adsorption of MoO2Cl2 on bare oxides, changing the oxide", "Core levels of the products of the adsorption of MoO2Cl2 on wurtzite ZnO(10-10), changing how the surface is ended"], "slab": "The slab was cut from the bulk crystal, with 4 bilayers, of which the lowest 2 are held. Its back is bare and relaxed. Here its cell has 64 Zn, 66 O, Mo and 2 Cl in all, on 1.34 nm², which makes 0.75 of the added species per nm².", "definition": "A binding energy is the energy that takes one electron out of that atom's core shell, with the other electrons relaxed and the nuclei held, as in the main line of an X-ray photoelectron spectrum (XPS). It counts from the clean face's vacuum level, with the substrate's own lines held where they are on the clean face, as spectra are aligned in practice. A measured spectrum counts from the sample's Fermi level, and so lies several eV lower, so it's the distances between the lines here, the substrate's included, that compare with one. A shift is this line less the other, so that a positive one is a higher binding energy. Its initial-state part is the change in the depth of the shell's Kohn–Sham level without a hole, and its final-state part is the rest, which is negative where the hole is better screened. Satellites, multiplets and vibrations are left out.", "method": "Plane-wave PAW DFT in VASP 6.6.1, in r²SCAN, HSE06 and PBEsol, all on that one structure, with a cutoff of 450 eV, real-space projectors, Gaussian smearing of 0.05 eV, the Γ point, and the Coulomb kernel cut off across the vacuum. The PAW files are Zn, O, Mo_sv and Cl_GW. Each energy is the difference of two self-consistent total energies, with and without the hole (ΔSCF). The hole is spherical and has no spin, and the rest of the core is frozen. The runs have no spin. The electron leaves the slab. Our own classical correction turns the thin slab, with a hole in every cell, into a thick solid with one hole. It treats the hole as a charge in a layered dielectric (after Komsa and Pasquarello, Phys. Rev. Lett. 110, 095505, 2013), whose permittivity is the slab's own answer to a field in r²SCAN. With a hole the bands' fillings are held, with few or no empty bands, so VASP's warnings of too few bands and of their order are expected. The energy is minimised until a step gains under 3 meV, or for at most 16 steps (twice, if those still gain over 30), in PBEsol from the ground state's orbitals, and then in each other functional from the last one's. That aims at the state which grows out of the ground state, though where the hole pulls an empty level down, electrons can drift into it. Charges are Bader's, from critic2, and count the hole's own. They're only a rough guide to a shift, since a hole makes its atom's basin swell, and the border between two atoms of one element moves easily. So a species' gain of Bader electrons overstates what the hole draws from the slab, most of all where its atom is bonded to the surface. A bond here is a distance within about 0.4 Å of the sum of two covalent radii.", "scale": "", "known_errors": "Our lab check was on OH, water and small molecules on oxides, half of them on TiO₂. r²SCAN missed 14 measured shifts between two lines of one element in one sample by 0.30 eV on average, or 11% of their mean size (HSE06 by 0.31 eV and PBEsol by 0.29 eV), and by 1.1 at most, and had the right sign in 14 of the 14 of 0.2 eV or more. It missed 4 distances between lines of unlike elements by 0.34 eV on average, or 0.16% (HSE06 by 0.26 eV and PBEsol by 0.53 eV), and by 0.5 at most. That met our own marks. It had no case like this one, with such a species on this sort of substrate, so these values' errors may be larger. A transition metal's own line in a compound is less sure: r²SCAN missed 6 measured shifts of Ti, Cr, Fe and Co between gases by 0.45 eV on average, or 18% (HSE06 by 0.30 eV). The scale of Mo and Zn is set in a metallic crystal, and carries over to other materials less well. On such scales r²SCAN's binding energies of gases were off from measurements by -0.1 to +0.1 eV for Sn, -1.2 to -0.3 eV for Ti, -1.1 to -0.3 eV for Cr, +0.3 to +0.4 eV for Fe and +0.2 to +0.9 eV for Co (at most 0.3%), and no other element was tested. A distance between such a line and another element's has that error too, and shifts between like compounds should be surer. On the molecules by which we chose the PAW files, r²SCAN's shifts differed on average from those of all-electron PySCF, whose whole core relaxes, by 0.17 eV for Mo (3%; 4 molecules; 0.04 eV in the final-state part alone), 0.09 eV for Cl (3%; 7 molecules; 0.03 eV in the final-state part alone), 0.03 eV for O (2%; 8 molecules; 0.05 eV in the final-state part alone) and 0.14 eV for Zn (6%; 3 molecules; 0.29 eV in the final-state part alone). In tests on a few insulators and semiconductors, a line moved by 0.03 eV on average and 0.16 at most with the holes twice as far apart, at the same coverage (21 holes, in PBEsol); by 0.03 eV on average and 0.10 at most with a thicker slab (9 holes, in PBEsol); by 0.01 eV on average and 0.08 at most with a finer k-mesh (15 holes, in PBEsol); by 0.03 eV on average and 0.13 at most with a cutoff of 600 eV and exact projectors (9 holes, in r²SCAN). Between our thin slabs of one compound, the distance of the substrate's own lines from each other varies by up to about 0.4 eV (0.7 in SrTiO₃). No shift of a surface species from a free molecule was checked against measurements, and such a one also has the error of the face's vacuum level. The lines are for this coverage, and include the field of the species in the other cells. In three PBEsol tests outside metals, a quarter of the coverage moved a line by 0.14 to 0.37 eV, or 14 to 27% of the species' change to the vacuum level. A line also depends on its structure: bonds 0.02 Å shorter moved one molecule's Hf 4f by 0.22 eV.", "substrate": {"about": "Its own lines are of a hole on one atom near the clean slab's middle, which is only 5 Å under its outermost atoms, moved by their initial-state shifts to the mean of that element's atoms there.", "binding_energy_eV": {"Zn 2p3/2": {"r²SCAN": 1026.1, "HSE06": 1026.16, "PBEsol": 1026.03}, "O 1s": {"r²SCAN": 535.47, "HSE06": 535.37, "PBEsol": 535.62}}, "electronic_permittivity_in_the_slab's_middle_in_r²SCAN": 4.5, "change_of_the_vacuum_level_from_the_clean_face's_in_r²SCAN_eV": 0.73}, "lines": [{"line": "Mo 3d5/2", "atom": "Mo1", "which_is": "Mo in ClMoO2, bonded to 2 O and Cl, and to 2 O of the surface", "atoms_like_it_with_itself": 1, "bond_lengths_ang": {"O": [1.67, 1.78], "Cl": [2.65], "surface O": [1.88, 1.94]}, "height_over_the_clean_face's_outermost_heavy_atom_ang": 1.3, "doubt": "Its energy was slow to settle, probably as electrons drifted into a level that the hole pulls down. So every functional's value may include some or all of that transfer, and a measured line may be split, or lie higher. The functionals differ by over 1 eV, which is far more than usual.", "binding_energy_eV": {"r²SCAN": 237.18, "HSE06": 238.08, "PBEsol": 236.68}, "shifts": [{"from": "free MoO2Cl2's Mo bonded to 2 O and 2 Cl", "eV": {"r²SCAN": -2.44, "HSE06": -2.19, "PBEsol": -2.46}, "initial-state_part_in_r²SCAN_eV": -0.57, "final-state_part_in_r²SCAN_eV": -1.87}], "in_r²SCAN": {"bader_charge_without_and_with_the_hole_e": [2.65, 2.33], "species'_gain_of_bader_electrons_with_the_hole": 0.71, "correction_for_the_hole's_images_already_included_eV": 2.5}}, {"line": "Cl 2p3/2", "atom": "Cl2", "which_is": "Cl, bonded to 2 Zn of the surface", "atoms_like_it_with_itself": 1, "bond_lengths_ang": {"surface Zn": [2.33, 2.33]}, "height_over_the_clean_face's_outermost_heavy_atom_ang": 1.8, "binding_energy_eV": {"r²SCAN": 203.62, "HSE06": 203.61, "PBEsol": 203.65}, "shifts": [{"from": "free MoO2Cl2's Cl bonded to Mo", "eV": {"r²SCAN": -2.92, "HSE06": -2.98, "PBEsol": -2.92}, "initial-state_part_in_r²SCAN_eV": -1.63, "final-state_part_in_r²SCAN_eV": -1.29}], "in_r²SCAN": {"bader_charge_without_and_with_the_hole_e": [-0.58, 0.07], "species'_gain_of_bader_electrons_with_the_hole": 0.32, "correction_for_the_hole's_images_already_included_eV": 2.57}}, {"line": "O 1s", "atom": "O3", "which_is": "O in ClMoO2, bonded to Mo, and to Zn of the surface", "atoms_like_it_with_itself": 1, "bond_lengths_ang": {"Mo": [1.78], "surface Zn": [1.89]}, "height_over_the_clean_face's_outermost_heavy_atom_ang": 1.6, "binding_energy_eV": {"r²SCAN": 535.55, "HSE06": 535.59, "PBEsol": 535.64}, "shifts": [{"from": "the substrate's own line", "eV": {"r²SCAN": 0.08, "HSE06": 0.21, "PBEsol": 0.03}, "initial-state_part_in_r²SCAN_eV": 0.15, "final-state_part_in_r²SCAN_eV": -0.07}, {"from": "free MoO2Cl2's O bonded to Mo", "eV": {"r²SCAN": -2.84, "HSE06": -2.86, "PBEsol": -2.82}, "initial-state_part_in_r²SCAN_eV": -1.35, "final-state_part_in_r²SCAN_eV": -1.49}], "in_r²SCAN": {"bader_charge_without_and_with_the_hole_e": [-0.99, -0.65], "species'_gain_of_bader_electrons_with_the_hole": 0.47, "correction_for_the_hole's_images_already_included_eV": 2.54}}, {"line": "Cl 2p3/2", "atom": "Cl4", "which_is": "Cl in ClMoO2, bonded to Mo, and to Zn of the surface", "atoms_like_it_with_itself": 1, "bond_lengths_ang": {"Mo": [2.65], "surface Zn": [2.21]}, "height_over_the_clean_face's_outermost_heavy_atom_ang": 2.1, "binding_energy_eV": {"r²SCAN": 203.85, "HSE06": 203.9, "PBEsol": 203.86}, "shifts": [{"from": "free MoO2Cl2's Cl bonded to Mo", "eV": {"r²SCAN": -2.69, "HSE06": -2.69, "PBEsol": -2.7}, "initial-state_part_in_r²SCAN_eV": -1.41, "final-state_part_in_r²SCAN_eV": -1.28}], "in_r²SCAN": {"bader_charge_without_and_with_the_hole_e": [-0.59, 0.07], "species'_gain_of_bader_electrons_with_the_hole": 0.35, "correction_for_the_hole's_images_already_included_eV": 2.62}}, {"line": "O 1s", "atom": "O5", "which_is": "O in ClMoO2, bonded to Mo", "atoms_like_it_with_itself": 1, "bond_lengths_ang": {"Mo": [1.67]}, "height_over_the_clean_face's_outermost_heavy_atom_ang": 2.7, "binding_energy_eV": {"r²SCAN": 535.84, "HSE06": 535.98, "PBEsol": 535.88}, "shifts": [{"from": "the substrate's own line", "eV": {"r²SCAN": 0.37, "HSE06": 0.61, "PBEsol": 0.27}, "initial-state_part_in_r²SCAN_eV": 0.48, "final-state_part_in_r²SCAN_eV": -0.11}, {"from": "free MoO2Cl2's O bonded to Mo", "eV": {"r²SCAN": -2.55, "HSE06": -2.46, "PBEsol": -2.58}, "initial-state_part_in_r²SCAN_eV": -1.02, "final-state_part_in_r²SCAN_eV": -1.53}], "in_r²SCAN": {"bader_charge_without_and_with_the_hole_e": [-0.74, -0.49], "species'_gain_of_bader_electrons_with_the_hole": 0.5, "correction_for_the_hole's_images_already_included_eV": 2.57}}, {"line": "Zn 2p3/2", "atom": "Zn6", "which_is": "surface Zn bonded to 3 O, and to Cl of the species", "atoms_like_it_with_itself": 3, "bond_lengths_ang": {"O": [1.95, 1.99, 2.01], "species Cl": [2.33]}, "height_over_the_clean_face's_outermost_heavy_atom_ang": 0.1, "binding_energy_eV": {"r²SCAN": 1026.71, "HSE06": 1026.79, "PBEsol": 1026.59}, "shifts": [{"from": "the substrate's own line", "eV": {"r²SCAN": 0.6, "HSE06": 0.63, "PBEsol": 0.57}, "initial-state_part_in_r²SCAN_eV": 0.46, "final-state_part_in_r²SCAN_eV": 0.14}], "in_r²SCAN": {"bader_charge_without_and_with_the_hole_e": [1.26, 1.82], "range_of_the_like_atoms'_initial-state_shifts_from_this_one_eV": [-0.05, 0.02], "correction_for_the_hole's_images_already_included_eV": 2.42}}, {"line": "O 1s", "atom": "O7", "which_is": "surface O bonded to 2 Zn, and to Mo of the species", "atoms_like_it_with_itself": 2, "bond_lengths_ang": {"Zn": [1.98, 1.99], "species Mo": [1.94]}, "height_over_the_clean_face's_outermost_heavy_atom_ang": 0.1, "binding_energy_eV": {"r²SCAN": 535.39, "HSE06": 535.37, "PBEsol": 535.49}, "shifts": [{"from": "the substrate's own line", "eV": {"r²SCAN": -0.08, "HSE06": 0.0, "PBEsol": -0.13}, "initial-state_part_in_r²SCAN_eV": -0.05, "final-state_part_in_r²SCAN_eV": -0.03}], "in_r²SCAN": {"bader_charge_without_and_with_the_hole_e": [-1.2, -0.77], "range_of_the_like_atoms'_initial-state_shifts_from_this_one_eV": [0.0, 0.32], "correction_for_the_hole's_images_already_included_eV": 2.47}}, {"line": "Zn 2p3/2", "atom": "Zn8", "which_is": "surface Zn bonded to 3 O, and to O of the species", "atoms_like_it_with_itself": 1, "bond_lengths_ang": {"O": [1.97, 2.0, 2.01], "species O": [1.89]}, "height_over_the_clean_face's_outermost_heavy_atom_ang": 0.1, "binding_energy_eV": {"r²SCAN": 1026.5, "HSE06": 1026.58, "PBEsol": 1026.43}, "shifts": [{"from": "the substrate's own line", "eV": {"r²SCAN": 0.4, "HSE06": 0.42, "PBEsol": 0.4}, "initial-state_part_in_r²SCAN_eV": 0.31, "final-state_part_in_r²SCAN_eV": 0.09}], "in_r²SCAN": {"bader_charge_without_and_with_the_hole_e": [1.31, 1.9], "correction_for_the_hole's_images_already_included_eV": 2.42}}, {"line": "O 1s", "atom": "O9", "which_is": "surface O bonded to 4 Zn", "atoms_like_it_with_itself": 2, "bond_lengths_ang": {"Zn": [1.93, 1.95, 1.95, 2.06]}, "height_over_the_clean_face's_outermost_heavy_atom_ang": -0.2, "binding_energy_eV": {"r²SCAN": 534.98, "HSE06": 534.87, "PBEsol": 535.15}, "shifts": [{"from": "the substrate's own line", "eV": {"r²SCAN": -0.49, "HSE06": -0.5, "PBEsol": -0.46}, "initial-state_part_in_r²SCAN_eV": -0.64, "final-state_part_in_r²SCAN_eV": 0.15}], "in_r²SCAN": {"bader_charge_without_and_with_the_hole_e": [-1.27, -0.8], "range_of_the_like_atoms'_initial-state_shifts_from_this_one_eV": [0.0, 0.12], "correction_for_the_hole's_images_already_included_eV": 2.39}}], "agreement_of_the_functionals": {"shifts_whose_sign_they_agree_on": 9, "shifts_whose_sign_they_disagree_on": 0, "other_shifts_within_0.1_eV_of_zero_in_one_or_more": 2, "their_mean_span": "0.12 eV, or 8% of the shifts' mean size"}, "clean_face's_top_atoms'_binding_energies_in_r²SCAN_eV": ["O bonded to 3 Zn, 0.0 Å deep: 534.74", "Zn bonded to 3 O, 0.3 Å deep: 1026.92", "Zn bonded to 4 O, 0.8 Å deep: 1025.75", "O bonded to 4 Zn, 1.0 Å deep: 535.83"], "structure": {"about": "In Å, with z along the outward normal. The atoms with lines are numbered, and the rest of the species and the slab's nearest atoms follow.", "cell_ang": [[12.903, 0.0, 0.0], [0.0, 10.392, 0.0], [0.0, 0.0, 23.0]], "atoms": ["Mo1 0.00 0.00 0.00", "Cl2 -0.14 3.78 0.56", "O3 0.96 -1.46 0.36", "Cl4 -1.99 -1.52 0.85", "O5 -0.04 0.87 1.43", "Zn6 -1.65 3.95 -1.20", "O7 -1.44 0.53 -1.19", "Zn8 1.46 -2.53 -1.11", "O9 -1.81 5.88 -1.43", "O 1.25 0.80 -1.14", "Zn -0.17 6.13 -2.41", "Zn -3.56 6.15 -2.25", "O 3.09 -2.21 -2.17", "Zn -3.20 1.01 -1.95", "Zn -0.17 1.42 -2.45", "O -3.19 3.03 -2.06", "O -0.19 -2.22 -2.19", "O -0.15 3.32 -2.38", "O 1.50 -4.51 -1.43", "Zn -1.82 -2.48 -1.13", "Zn 1.36 3.93 -1.21", "Zn 3.25 -4.21 -2.24", "O -3.44 -2.25 -2.23", "O -3.38 5.55 -4.11", "O -0.13 0.44 -4.09", "O -5.01 5.50 -1.25", "O -0.14 5.67 -4.26", "Zn -3.32 3.59 -4.03", "Zn -4.93 3.67 -1.56", "O -3.33 0.46 -3.92", "Zn -0.14 3.72 -4.28", "Zn 4.66 -1.35 -1.56", "Zn -0.16 -1.53 -3.99"]}, "run_times": ["the ground state of a slab in VASP, in PBEsol and then r²SCAN and then HSE06, with its answer to a field (133 atoms): 3,515 s on 16 vCPUs (AMD EPYC).", "a core hole of a slab in VASP, in PBEsol and then r²SCAN and then HSE06, 9 runs (133 atoms): 2,432 to 4,199 s each on 16 vCPUs (AMD EPYC, Intel Xeon)."]}